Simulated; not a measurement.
{"formula": "RbBa2P5O15", "space_group": "Pc", "property": "relaxed structure and ground state", "method": {"name": "LDA", "program": "dft", "in_general": "The crystal is relaxed with density functional theory in a plane-wave PAW code, using LDA, the local density approximation, with spin. DFT starts from a learned potential's guess (PET-MAD or PET-OMat) where that lies near the starting structure, and from the starting structure too where the guess goes far. A few collinear magnetic orders are tried wherever a moment survives, and the relaxation keeps the starting symmetry unless such an order lowers it. All this is at 0 K, for perfectly ordered crystals, without zero-point energy, spin–orbit coupling, a Hubbard U or long-range dispersion forces.", "caveats": ["Its PAW files were made for PBE, and in tests two programs' LDA formation energies typically differed by 0.01 eV per atom, and by 0.02 in oxides."]}, "structure": {"cell": {"a": 8.537, "b": 7.199, "c": 13.587, "beta": 128.39}, "sites": [["Rb", "2a", 0.0042, 0.1399, 0.0035], ["Ba", "2a", 0.1812, 0.34, 0.3802], ["Ba", "2a", 0.5919, 0.3729, 0.2901], ["P", "2a", 0.0915, 0.4006, 0.6063], ["P", "2a", 0.3897, 0.1607, 0.9846], ["P", "2a", 0.4176, 0.1512, 0.7805], ["P", "2a", 0.7563, 0.3492, 0.6184], ["P", "2a", 0.8096, 0.0489, 0.1902], ["O", "2a", 0.2014, 0.4479, 0.2009], ["O", "2a", 0.2373, 0.2306, 0.6406], ["O", "2a", 0.2922, 0.0133, 0.4798], ["O", "2a", 0.3261, 0.2124, 0.85], ["O", "2a", 0.3563, 0.3308, 0.033], ["O", "2a", 0.4202, 0.0534, 0.2707], ["O", "2a", 0.5708, 0.3594, 0.4855], ["O", "2a", 0.5977, 0.2655, 0.8303], ["O", "2a", 0.6225, 0.1266, 0.0573], ["O", "2a", 0.7568, 0.1661, 0.6841], ["O", "2a", 0.8188, 0.1255, 0.2957], ["O", "2a", 0.8124, 0.5051, 0.7063], ["O", "2a", 0.9362, 0.2998, 0.6156], ["O", "2a", 0.9855, 0.0793, 0.1948], ["O", "2a", 0.9888, 0.448, 0.4722]], "relaxed_in": "LDA", "starting_structure": "a measured one from the Crystallography Open Database", "before_relaxation": {"space_group": "Pc", "cell": {"a": 8.681, "b": 7.312, "c": 13.837, "beta": 128.5}, "sites": [["Rb", "2a", 0, 0.1419, 0], ["Ba", "2a", 0.1846, 0.3415, 0.3802], ["Ba", "2a", 0.5922, 0.3731, 0.2901], ["P", "2a", 0.092, 0.395, 0.6084], ["P", "2a", 0.3895, 0.158, 0.984], ["P", "2a", 0.4145, 0.1497, 0.7819], ["P", "2a", 0.761, 0.3446, 0.6209], ["P", "2a", 0.8058, 0.0506, 0.1867], ["O", "2a", 0.1997, 0.4541, 0.1991], ["O", "2a", 0.2359, 0.2261, 0.6442], ["O", "2a", 0.291, 0.0118, 0.4781], ["O", "2a", 0.3274, 0.2117, 0.851], ["O", "2a", 0.3575, 0.3255, 0.0327], ["O", "2a", 0.4195, 0.0506, 0.2748], ["O", "2a", 0.5796, 0.3578, 0.4915], ["O", "2a", 0.5911, 0.2612, 0.8286], ["O", "2a", 0.6195, 0.1222, 0.0555], ["O", "2a", 0.7635, 0.1626, 0.6838], ["O", "2a", 0.8168, 0.1234, 0.2912], ["O", "2a", 0.8184, 0.4955, 0.7093], ["O", "2a", 0.9381, 0.2991, 0.6175], ["O", "2a", 0.9764, 0.0848, 0.1891], ["O", "2a", 0.9928, 0.4389, 0.4768]]}}, "values": {"volume_Å3_per_atom": 14.23, "density_g_per_cm3": 3.83, "formation_energy_eV_per_atom": -2.786, "band_gap_eV": 5.34, "least_direct_gap_eV": 5.39, "magnetic_order": "none"}, "measured": ["Measured at 173 K: a = 8.681 Å, b = 7.312 Å, c = 13.837 Å and β = 128.50° (Zhao et al., Journal of the American Chemical Society, 2014; COD 4121993). The relaxed volume is 4.8% smaller. In the measured cell, the relaxed fractional coordinates put every atom within 0.09 Å of its measured place."], "notes_on_the_results": {"notes": ["Relaxed RbBa₂P₅O₁₅: space group Pc, 46 atoms in the primitive cell, 14.23 Å³ per atom, 3.83 g/cm³", "Neighbours: Rb has 10 O at 2.74 to 3.46 Å [2 more O at 3.71 to 3.76 Å]. Ba1 has 9 O (8 at 2.58 to 2.98 and 1 at 3.36 Å) [1 more O at 3.57 Å]. Ba2 has 8 O at 2.60 to 2.88 Å [1 more O at 3.51 Å]. P1, P2, P3, P4 and P5 have 4 O at 1.48 to 1.64 Å. O1, O5 and O15 have 1 P at 1.49 to 1.50 Å, 2 Ba at 2.66 to 2.88 Å and 1 Rb at 2.99 to 3.10 Å. O2 has 2 P at 1.59 and 1.64 Å (128° apart), 1 Rb at 3.15 Å and 1 Ba at 3.36 Å. O3, O6 and O8 have 1 P at 1.48 to 1.49 Å, 1 Ba at 2.58 to 2.65 Å and 1 Rb at 2.87 to 3.19 Å. O4, O9 and O13 have 2 P at 1.58 to 1.62 Å (131 to 140° apart). O7 and O12 have 1 P at 1.49 Å and 2 Ba at 2.69 to 2.88 Å. O10 has 2 P at 1.59 and 1.60 Å (137° apart) and 1 Rb at 3.46 Å. O11 has 1 P at 1.49 Å, 2 Ba at 2.60 and 2.98 Å and 1 Rb at 2.93 Å. O14 has 1 P at 1.48 Å, 1 Ba at 2.73 Å and 1 Rb at 2.74 Å. The shortest Ba–P distance is 3.31 Å and Rb–P 3.46 Å.", "Formation energy: −2.786 eV per atom, from bcc Rb (space group Im-3m), bcc Ba (space group Im-3m), black P (space group Cmce; measured enthalpies usually start from red P or else from white P, which lies higher) and O₂ molecules.", "Magnetism: no moments survive from a start with parallel spins.", "Band gap (LDA): 5.34 eV, indirect, from the zone-boundary point k = (0.5, 0.5, 0) to Γ. The least direct gap is 5.39 eV, at Γ. Here k is in the reciprocal axes of the conventional cell."]}, "run_times": {"this_calculation": ["The learned potential PET-MAD, first guess at the structure, which DFT may not use (46 atoms): 21 s on 4 vCPUs (AMD EPYC).", "LDA single point, 2 runs (46 atoms): 15 s (18 k-points, spin-polarised) and 41 s (72 k-points) on 16 vCPUs (AMD EPYC).", "LDA relaxation (46 atoms, 18 k-points, 8 steps): 46 s on 16 vCPUs (AMD EPYC).", "LDA single point with band energies, 3 runs (46 atoms, 18 k-points): from 13 s (bands at 10 k-points) to 50 s (bands at 47 k-points) on 16 vCPUs, summing to 82 s.", "Together these used 50 vCPU-minutes."]}}